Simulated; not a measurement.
{"formula": "Ag2InGaTe4", "space_group": "I-4", "property": "point defect", "of": {"defect": "Ga vacancy"}, "method": {"name": "HSE06 supercell at one k-point, with the atoms held where r²SCAN+rVV10 left them after a search in PBEsol, and corrected for its size", "program": "VASP 6.6.1, with our DFT code for the band gap and the permittivities, and pydefect 0.10.1 for the correction", "known_error": "This sort of defect wasn't checked systematically, but donors' levels deeper than 0.1 eV were 0.3 eV from measured ones on average, and anion vacancies' 0.5 eV."}, "notes": ["Charges from +1 to −3 were calculated, in a supercell of 48 atoms whose images lie 11.9 Å apart. There, at one mean-value k-point, away from Γ, VASP relaxed 23 defect structures with PBEsol, and then, with r²SCAN+rVV10, the best at each charge that the defect held. A relaxation stops, often at its first step in the second functional, once it is predicted to gain under 4 meV more in the first or 8 meV in the second, and that gain is counted. One that runs out of steps may have up to 50 meV left. The size correction (after Kumagai and Oba) uses a static permittivity of 11.9 to 12.5 by axis.", "The remaining notes are on the crystal's structure and ground state.", "r²SCAN+rVV10 puts Cu's and Ag's filled d levels too high, so such a compound's gap is typically 0.6 to 1.1 eV too narrow, and can close.", "With spin–orbit coupling a gap in r²SCAN+rVV10 is usually too narrow, so it needn't be nearer the real one than the gap without."], "caution": "Some of these results are doubtful; see the notes after them.", "values": {"host_band_gap_eV": 1.13, "stable_charges": null, "transition_levels": [{"charges": "0/-1", "above_valence_band_eV": 0.23, "below_conduction_band_eV": 0.91}, {"charges": "-1/-2", "above_valence_band_eV": null, "below_conduction_band_eV": null}, {"charges": "-2/-3", "above_valence_band_eV": null, "below_conduction_band_eV": null}]}, "structure": {"cell": {"a": 6.398, "c": 12.418}, "sites": [["Ag", "2a", 0, 0, 0], ["Ag", "2c", 0, 0.5, 0.25], ["In", "2b", 0, 0, 0.5], ["Ga", "2d", 0, 0.5, 0.75], ["Te", "8g", 0.2373, 0.2573, 0.8697]], "relaxed_in": "r²SCAN+rVV10", "starting_structure": "a calculated one from the Materials Project"}, "ground_state": {"method": "r²SCAN+rVV10", "program": "our DFT code", "energy_above_hull_meV_per_atom": 2, "magnetic_order": "none"}, "notes_on_the_results": {"notes": ["VASP then ran HSE06 on five of the defect's structures and on the perfect cell, with the atoms held. Those are the states that were stable in r²SCAN or might become so, and the hybrid hasn't tested any other charge. The valence-band top is the perfect cell's highest level, moved by r²SCAN's step from its k-point to the true top, and the gap of 1.1 eV is HSE06's by our DFT code. These values leave out spin–orbit coupling, which narrows the ground state's gap by 0.19 eV.", "A carrier is widely spread in the hybrid. In so small a cell its exchange with itself and the size correction then make its level too deep, so that isn't settled.", "As the Fermi level rises through the gap, the defect's charge seems to go from 0 to −1, then −2, then −3. (0/−1) lies 0.23 eV above the valence-band top and 0.91 eV below the conduction-band bottom. (−1/−2) isn't settled, and came out 0.78 eV above the valence-band top and 0.35 eV below the conduction-band bottom. (−2/−3) isn't settled, and came out 0.87 eV above the valence-band top and 0.27 eV below the conduction-band bottom. No positive state was found to be stable in the gap (though the crossing (+1/0) lies only 0.22 eV inside the valence band).", "Counting from the valence-band top, the study from r²SCAN+rVV10's energies, in the same gap, has (0/−1) at 0.07 eV; (−1/−3) at 0.70 eV.", "At a charge of −3, its 4 nearest Te (at first 2.63 Å away) move about 0.25 Å inwards. At a charge of −2, with one unpaired electron and 44% of the atoms' spin on two Te, its 4 nearest Te (at first 2.63 Å away) move about 0.25 Å inwards. At a charge of −1, its 4 nearest Te (at first 2.63 Å away) move by 0.1 to 0.6 Å inwards, and two Te have formed a bond of 2.90 Å. At a charge of 0, with one unpaired electron and 48% of the atoms' spin on two Te, its 4 nearest Te (at first 2.63 Å away) move by 0.1 to 0.6 Å inwards, and two Te have formed a bond of 2.90 Å.", "At a charge of −2 a carrier has a wide orbital, which in so small a cell gains up to 0.09 eV too much by exchange with itself, so it may be bound that much less.", "At a charge of −1 or above, the vacancy's holes can bond the anions around it in many ways. So further starting structures brought those anions together, or moved one towards the empty site. The most promising new structures, if any, were also relaxed in r²SCAN+rVV10, and count where it finds them clearly lower. A still lower one isn't ruled out. That near the conduction-band bottom, and at so high a charge, (−2/−3) may not lie in the gap at all, given the error of the correction for the cell's size."]}, "run_times": {"this_property": ["Our DFT code, r²SCAN single point, 2 runs (8 atoms): 10 s (36 k-points) and 18 s (144 k-points) on 4 vCPUs (AMD EPYC).", "Our DFT code, r²SCAN single point with band energies, 3 runs (8 atoms): from 9 s (75 k-points, bands at 4 k-points) to 27 s (5×5×5 k-mesh, bands at 80 k-points) on 4 vCPUs (AMD EPYC), summing to 49 s.", "Our DFT code, HSE06 single point, 2 runs (8 atoms, 75 k-points): 35 to 38 s each on 16 vCPUs (AMD EPYC).", "Our DFT code, r²SCAN DFPT Γ-point phonons, permittivity and Born charges with their ground state (8 atoms, 144 k-points, further k-points of its own for the field's response): 1.9 min on 16 vCPUs (AMD EPYC).", "pydefect, finite-size charge corrections, 31 runs: 2 to 3 s each on 4 vCPUs, summing to 67 s.", "Its runs, timed or not, include those on the perfect crystal, and the semilocal search for the defect's structures."]}}